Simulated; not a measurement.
{"formula": "LiNi2P3O10", "space_group": "P2_1/m", "property": "lattice thermal conductivity", "of": {"temperature_K": 300}, "method": {"name": "the phonons' Boltzmann equation with three-phonon, four-phonon and isotope scattering but none by spins, and wave-like tunnelling between branches, on forces from r²SCAN+U", "program": "The DFT code, phono3py 4.13 and FourPhonon 1.3, with our own scripts for the force constants", "known_error": "In our test of r²SCAN near 300 K on 44 crystals that are bonded in three dimensions, it lay typically 13% above single crystals' measured values and 50% above polycrystals', and one in ten was off by a factor of 2. None of those was a metal or a magnet, or held hydrogen."}, "notes": ["The conductivity is a mean over directions, for the perfect lattice as it is at 0 K, whether or not that survives to this temperature.", "The force constants were fitted to the forces in 70 randomly displaced supercells, with Born charges found by perturbation theory with PBEsol+U, on the crystal as relaxed in that, with a U of 6.2 eV on Ni.", "The forces are those of the antiferromagnetic state that was calculated, at 0 K. Heat that the spins carry is left out, and so is their scattering of phonons. That scattering would lower the lattice's part, above all where the spins are disordered. In our test at 300 K, MnF₂, MnO and MnTe, and NiO and Fe₂O₃ with a U, came out at 0.7 to 1.4 times their measured conductivities, but Cr₂O₃ at 3.4 times.", "The strongest bonds set the cubic forces' share, which says little of a loosely held atom.", "The carriers' medians are weighted by the heat that each mode carries, and that of the free path needn't be the product of the other two. These medians follow whichever modes still carry the heat, so more scattering can raise them.", "Branches are counted from the lowest at each wavevector.", "The phonons' mesh has 175 wavevectors, and a listed mode's share of the heat is that of all its equivalent wavevectors together. The modes nearest Γ also stand for the longer waves that the mesh misses, so their shares, and those of the lowest frequencies, depend on the mesh.", "Tunnelling between branches is in the conductivity, and is left out of the shares of the heat and of the medians.", "An element's sites are numbered in the order in which the structure lists them.", "The heat capacity and the diffusivity too are the vibrations' alone.", "Wavevectors q are in the reciprocal axes of the conventional cell.", "The remaining notes are on the crystal's structure and ground state.", "In our tests on oxides of divalent Mn or Ni, the gap in r²SCAN with a U was mostly too narrow, by up to 1.8 eV.", "r²SCAN+U can choose the wrong magnetic order, or give one to a crystal that really has none."], "values": {"conductivity_W_per_m_K": 5.5, "conductivity_by_axis_W_per_m_K": {"a": 5.9, "b": 4.6, "c": 6.1}, "isotopically_pure_conductivity_W_per_m_K": 5.6, "conductivity_in_100_nm_grains_W_per_m_K": 3.7, "conductivity_by_axis_within_one_100_nm_grain_W_per_m_K": {"a": 3.8, "b": 3.2, "c": 4.2}, "frequency_below_which_heat_is_carried_in_100_nm_grains_cm-1": {"50%": 85, "90%": 209}, "percent_of_heat_by_the_lowest_three_branches_in_100_nm_grains": 66, "lattice_thermal_diffusivity_mm2_per_s": 2.2, "isochoric_heat_capacity_MJ_per_m3_K": 2.53, "heat_carriers": {"median_free_path_nm": 40, "median_speed_km_per_s": 3.9, "median_lifetime_ps": 9.0, "percent_of_heat_capacity_that_carries_half_the_heat": 0.51}, "frequency_below_which_heat_is_carried_cm-1": {"50%": 72, "90%": 163}, "percent_of_heat_by_frequency_cm-1": {"0 to 50": 17, "50 to 75": 40, "75 to 100": 18, "100 to 125": 8, "125 to 150": 6, "150 to 175": 2, "175 to 200": 2, "200 to 225": 2, "225 to 250": 1, "over 250": 4}, "percent_of_heat_by_branch": {"1": 26, "2": 25, "3": 26, "4": 4, "5": 2, "6": 3, "7 to 96": 14}, "modes_that_carry_the_most_heat": [{"branch": 3, "at": "q = (0, 0, 1/5)", "equivalent_wavevectors": 2, "frequency_cm-1": 66, "speed_km_per_s": 8.4, "lifetime_ps": 24, "percent_of_heat": 6.9}, {"branch": 1, "at": "q = (1/7, 1/5, 0)", "equivalent_wavevectors": 4, "frequency_cm-1": 46, "speed_km_per_s": 3.6, "lifetime_ps": 40, "percent_of_heat": 5.0}, {"branch": 3, "at": "q = (1/7, 0, 0)", "equivalent_wavevectors": 2, "frequency_cm-1": 73, "speed_km_per_s": 6.6, "lifetime_ps": 18, "percent_of_heat": 5.0}, {"branch": 3, "at": "q = (0, 1/5, 0)", "equivalent_wavevectors": 2, "frequency_cm-1": 54, "speed_km_per_s": 6.5, "lifetime_ps": 20, "percent_of_heat": 3.8}, {"branch": 1, "at": "q = (0, 1/5, 1/5)", "equivalent_wavevectors": 4, "frequency_cm-1": 45, "speed_km_per_s": 4.4, "lifetime_ps": 20, "percent_of_heat": 3.1}, {"branch": 3, "at": "q = (0, 1/5, 1/5)", "equivalent_wavevectors": 4, "frequency_cm-1": 77, "speed_km_per_s": 7.1, "lifetime_ps": 7.8, "percent_of_heat": 3.1}, {"branch": 2, "at": "q = (1/7, 0, −1/5)", "equivalent_wavevectors": 2, "frequency_cm-1": 53, "speed_km_per_s": 4.3, "lifetime_ps": 26, "percent_of_heat": 2.5}, {"branch": 2, "at": "q = (1/7, 1/5, 1/5)", "equivalent_wavevectors": 4, "frequency_cm-1": 71, "speed_km_per_s": 4.4, "lifetime_ps": 16, "percent_of_heat": 2.4}], "heat_capacity_weighted_anharmonic_linewidth_percent_of_frequency": 2.0, "cubic_forces_at_classical_thermal_displacements_percent_of_harmonic": 13, "four_phonon_percent_of_heat_carrying_phonons_scattering": 10, "tunnelling_percent_of_conductivity": 8}, "structure": {"cell": {"a": 4.588, "b": 8.366, "c": 8.923, "beta": 98.01}, "sites": [["Li", "2a", 0, 0, 0], ["Ni", "4f", 0.0357, 0.0694, 0.3366], ["P", "2e", 0.3322, 0.25, 0.8214], ["P", "2e", 0.4632, 0.25, 0.146], ["P", "2e", 0.6016, 0.25, 0.5347], ["O", "2e", 0.2931, 0.25, 0.4458], ["O", "2e", 0.5538, 0.25, 0.9758], ["O", "2e", 0.5681, 0.25, 0.7104], ["O", "2e", 0.7677, 0.25, 0.2398], ["O", "4f", 0.1593, 0.0977, 0.8123], ["O", "4f", 0.2292, 0.5969, 0.4869], ["O", "4f", 0.2886, 0.0982, 0.1602]], "relaxed_in": "r²SCAN+U (U = 2.4 eV on Ni)", "starting_structure": "a measured one from the Crystallography Open Database"}, "ground_state": {"method": "r²SCAN+U", "program": "dft", "energy_above_hull_meV_per_atom": 0, "magnetic_order": "antiferromagnetic"}, "notes_on_the_results": {"notes": ["The conductivity would be 13% higher without four-phonon scattering, and unchanged in the relaxation-time approximation.", "Our own correction for the longest sound waves, which phono3py's mesh samples poorly, gives 18% of the conductivity.", "The grains' walls are taken to scatter every phonon. The conductivity in grains includes 0.47 W/(m K) of tunnelling, which was calculated again with the walls' scattering added to the modes' widths. The values by axis within one grain include tunnelling.", "Tunnelling isn't calculated again for the mean values without four-phonon scattering and with one isotope of each element, but is held at 0.47 W/(m K).", "By the fitted force constants, the lowest optical mode at Γ is 98 cm⁻¹, with 63% of its kinetic energy on Li and 33% on O (20% on O5); and the lowest mode of the waves that double the cell, at q = (0, 0, 1/2), is 55 cm⁻¹, moving the atoms mostly along b, with 40% of its kinetic energy on Ni, 40% on O (11% on O6) and 20% on P (11% on P3). A mode can be low because its atoms are heavy, so these shares needn't show which atom is held most loosely.", "A separate calculation of its harmonic spectrum, by frozen waves, found no imaginary mode at its own wavevectors."]}, "run_times": {"this_property": ["Drawing of randomly displaced supercells: 4 s on 4 vCPUs (AMD EPYC).", "r²SCAN+U single point, 74 runs (spin-polarised): from 15 s (96 atoms, 3 k-points) to 96 s (160 atoms, 4 k-points) on 16 vCPUs, summing to 45 min.", "PBEsol+U single point, 2 runs (32 atoms, spin-polarised): 13 s (45 k-points) and 33 s (126 k-points) on 16 vCPUs (AMD EPYC).", "PBEsol+U relaxation (32 atoms, 45 k-points, spin-polarised, 6 steps): 21 s on 16 vCPUs (AMD EPYC).", "PBEsol+U single point with band energies, 3 runs (32 atoms, 126 k-points, spin-polarised): from 37 s (bands at 34 k-points) to 55 s (bands at 109 k-points) on 16 vCPUs (AMD EPYC), summing to 2.2 min.", "PBEsol+U DFPT permittivity and Born charges with their ground state (32 atoms, 45 k-points, further k-points of its own for the field's response, spin-polarised): 2.2 min on 16 vCPUs (AMD EPYC).", "phono3py and FourPhonon, phonon Boltzmann transport with three-phonon scattering and randomly sampled four-phonon processes, after a fit of force constants to given forces (32 atoms, 175 three-phonon q-points): 11 min on 16 vCPUs (AMD EPYC).", "Together these used 16 vCPU-hours."]}}